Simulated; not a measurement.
{"formula": "NaTiCl2F2", "space_group": "C2/c", "property": "a calculation that gave no result", "of": {"calculation": "magnetocrystalline anisotropy", "settings": {"functional": "r2SCAN", "self-consistent": false}}, "method": {"name": "magnetocrystalline anisotropy, for the crystal as relaxed in r²SCAN+U (U = 1.4 eV on Ti)", "program": "dft"}, "notes": ["The remaining notes are on the crystal's structure and ground state.", "In our tests on five chlorides and bromides, the gap in r²SCAN with a U was up to 1.5 eV too narrow. We have tested no fluoride, whose gap may be several eV too narrow.", "r²SCAN+U can choose the wrong magnetic order, or give one to a crystal that really has none.", "A U can give moments to a compound with one d electron that really has none, as it does the metal SrVO₃, and VO₂, whose ions really pair."], "caution": "The crystal's structure or ground state is in some doubt; see the notes after the results.", "structure": {"cell": {"a": 11.839, "b": 5.925, "c": 6.746, "beta": 91.6}, "sites": [["Na", "4e", 0, 0.0893, 0.25], ["Ti", "4c", 0.25, 0.25, 0], ["Cl", "8f", 0.1715, 0.4248, 0.3039], ["F", "8f", 0.11, 0.1026, 0.9711]], "relaxed_in": "r²SCAN+U (U = 1.4 eV on Ti)", "starting_structure": "a calculated one, made by putting other elements into a structure from the Materials Project or the Crystallography Open Database and relaxing it with the learned potential PET-OMat"}, "ground_state": {"method": "r²SCAN+U", "program": "dft", "energy_above_hull_meV_per_atom": 39, "magnetic_order": "antiferromagnetic", "kind_of_order_is_decided_in_this_method": false}, "notes_on_the_results": {"notes": ["The anisotropy is not settled, since second variation couldn't be solved, and self-consistent runs alone aren't made for an order of so low a symmetry. The finest k-mesh has 48 points, with a smearing of 0.05 eV.", "The remaining notes are on the crystal's structure and ground state.", "Started from a learned potential's guess instead, DFT relaxes the crystal into another form, with space group C2/c and 17.89 Å³ per atom, which is 13 meV per atom lower, and which the energy above the hull doesn't count.", "The magnetic order is undecided, since the lowest states are too close to rank with confidence.", "The gap depends on the order: in r²SCAN+U and on the same k-points, another state, with a net moment of 1.0 μB per formula unit, has a gap that is 0.19 eV narrower."]}, "run_times": {"this_calculation": ["r²SCAN single point with force-theorem magnetic anisotropy, stopped by an error (12 atoms, 48 k-points, spin-polarised): 53 s on 16 vCPUs (Intel Xeon).", "r²SCAN single point (12 atoms, 48 k-points, spin-polarised): 76 s on 4 vCPUs (Intel Xeon).", "pymatgen, Ewald sums of magnetic dipoles: 1 s on 4 vCPUs (Intel Xeon).", "Together these used 19 vCPU-minutes."]}}